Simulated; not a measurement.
{"formula": "NaBa4Sb3O12", "space_group": "Im-3m", "property": "point defect", "of": {"defect": "Ba vacancy"}, "method": {"name": "r²SCAN supercell at one k-point, searched from several starting structures in PBEsol, corrected for its size, and set against HSE06's band edges", "program": "VASP 6.6.1, with our DFT code for the band edges and the permittivity, and pydefect 0.10.1 for the correction", "known_error": "This sort of defect wasn't checked systematically, but donors' levels deeper than 0.1 eV were 0.4 eV from measured ones on average, and anion vacancies' 0.6 eV, and localised holes were up to 0.8 eV too deep; formation energies were 0.5 eV off for Schottky and Frenkel pairs, nearly all in halides, and a like calculation of neutral oxygen vacancies was 0.8 eV off."}, "notes": ["At a charge of 0 or above, the vacancy's holes can bond the anions around it in many ways. So further starting structures brought those anions together, or moved one towards the empty site. The most promising new structures, if any, were also relaxed in r²SCAN, and count where it finds them clearly lower. A still lower one isn't ruled out.", "The remaining notes are on the crystal's structure and ground state.", "The gap in r²SCAN is typically 20 to 30% too narrow, by our tests."], "caution": "Some of these results are doubtful; see the notes after them.", "structure": {"cell": {"a": 8.3}, "sites": [["Na", "2a", 0, 0, 0], ["Ba", "8c", 0.25, 0.25, 0.25], ["Sb", "6b", 0, 0.5, 0.5], ["O", "12d", 0.25, 0, 0.5], ["O", "12e", 0.2724, 0, 0]], "relaxed_in": "r²SCAN", "starting_structure": "a measured one from the Crystallography Open Database"}, "values": {"host_band_gap_eV": 3.58, "stable_charges": [2, -1, -2], "transition_levels": [{"charges": "+2/-1", "above_valence_band_eV": null, "below_conduction_band_eV": null}, {"charges": "-1/-2", "above_valence_band_eV": 0.97, "below_conduction_band_eV": 2.61, "kind": "hole localised at the defect"}], "formation_energy_with_fermi_level_at_valence_band_top_eV": {"+2": 4.62, "0": 5.43, "-1": 5.49, "-2": 6.47}, "formation_energy_with_fermi_level_in_mid_gap_eV": 2.88, "growth_for_these_energies": {"favours_the_defect": "most", "chemical_potentials_from_elements_at_0_K_eV": {"Ba": -5.49}, "in_equilibrium_with": ["O₂ gas at 1000 K and 1 bar", "solid BaSb₂O₆ from the Materials Project", "solid NaSbO₃ from the Materials Project"]}, "opposite_growth": {"chemical_potentials_from_elements_at_0_K_eV": {"Ba": -3.36}, "in_equilibrium_with": ["solid NaBa₃SbO₆ from the Materials Project", "solid Ba₃Sb₂O₆ from the Materials Project"], "adds_to_formation_energy_eV": 2.13}, "unpaired_electrons": {"+2": 0, "-1": 1, "-2": 0}, "capture_of_a_carrier": {"charge_before": -1, "captures": "electron", "zero_phonon_line_eV": 2.61, "relaxation_energy_eV": 1.03, "mean_phonon_energy_meV": 56, "huang_rhys_factor": 18.4, "classical_barrier_to_nonradiative_capture_eV": 0.61, "emission_peak_if_radiative_eV": 1.58, "emission_width_at_300_K_eV": 0.63}}, "ground_state": {"method": "r²SCAN", "program": "our DFT code", "energy_above_hull_meV_per_atom": 0, "magnetic_order": "none"}, "notes_on_the_results": {"notes": ["Charges from +2 to −2 were calculated, in a supercell of 80 atoms whose images lie 11.7 Å apart. There, at one mean-value k-point, away from Γ, VASP relaxed 33 defect structures with PBEsol, and then, with r²SCAN, the best at each charge that the defect held. A relaxation stops, often at its first step in the second functional, once it is predicted to gain under 4 meV more in the first or 8 meV in the second, and that gain is counted. One that runs out of steps may have up to 50 meV left. The size correction (after Kumagai and Oba) uses a static permittivity of 23.", "Aligned by the mean electrostatic potential, HSE06's valence-band top lies 0.83 eV below r²SCAN's, and its conduction-band bottom 0.29 eV above r²SCAN's, whose gap is 2.46 eV with the supercell's settings. These values leave out spin–orbit coupling, which hardly changes the ground state's gap. Unless it is said below, a deep level stays put while those edges move, so its depth changes by that edge's shift.", "The level (+2/−1) isn't settled, since if the localised hole comes out too deep, it comes out too near the valence band. The crossing (+2/−2) doesn't depend on that, and lies 0.46 eV above the valence-band top. At the level (−1/−2) the hole is localised on a single O (one with 3 Ba, 1 Na and 1 Sb neighbours). Its energy is taken from the orbital that it empties, in the distorted cell with that orbital filled, since r²SCAN would spread it out, and moves with the valence-band top from r²SCAN to HSE06.", "At a charge of −2, its 12 nearest O (at first 2.94 Å away) move about 0.1 Å outwards. At a charge of +2, one O atom nearby moves 2.2 Å towards the site, and then has 2 O at 1.46 Å. At a charge of −1 the defect has the localised hole. 77% of its orbital is on one O. The O's bond to Sb, of 1.88 Å, lengthens by 0.09 Å, its bond to Na, of 2.22 Å, lengthens by 0.04 Å, and its 3 bonds to Ba, of 2.81 to 2.89 Å, lengthen by between 0.08 and 0.25 Å.", "At a charge of 0 it or the atoms near it can rearrange, but the best such structure that was found misses being stable by 0.23 eV where it comes nearest: one O atom nearby moves 1.5 Å, and then has 1 O at 1.53 Å.", "At a charge of −1 the defect can capture an electron from the conduction-band bottom, which frees 2.61 eV. The atoms then move, by 2.6 amu^½ Å in mass-weighted distance, and give 1.03 eV to phonons, so the emission peaks at 1.58 eV. Of that relaxation, 0.35 eV is the correction for the cell's size, mostly for the ions' polarisation beyond it. The motion and its forces are only those within the cell. By the forces that set off that motion, the phonons' mean energy is 56 meV, and so the Huang–Rhys factor is 18. That makes the band 0.56 eV wide at half its height in the cold, and 0.63 eV at 300 K. The two states' parabolas cross 0.61 eV up, which is the classical barrier to capture without light. Any error in HSE06's gap passes into these energies. Stiff modes rule the phonons' mean energy, so the Huang–Rhys factor is a lower bound. In our tests in GaN, this method's emission peaks were 0.15 to 0.9 eV too low.", "By this method a hole also traps itself in the perfect crystal, by 0.47 eV, so no more than the rest of its depth binds it to the defect.", "These numbers aren't settled, and are only for information. Counted from the valence-band top, the runs put the level (+2/−1) at 0.29 eV.", "O₂ is taken as no richer than at 1000 K and 1 bar, and all else is at 0 K. With the Fermi level less than 0.35 eV below the conduction-band bottom its energy is below zero, so it would form until it had pushed the Fermi level back.", "Only the nearest neighbours are listed, so longer bonds may be left out. HSE06 often makes so wide a gap too narrow, by a few tenths of an eV or, in the widest, by over 2 eV, so levels may lie further from one edge or both than is given, and one just inside the true gap may be missed. The edges' error also passes into the formation energies of charged states, and of those with a shallow or localised carrier."]}, "run_times": {"this_property": ["Our DFT code, r²SCAN single point (20 atoms, 32 k-points): 13 s on 4 vCPUs (Intel Xeon).", "Our DFT code, HSE06 single point (20 atoms, 32 k-points): 36 s on 16 vCPUs (Intel Xeon).", "Our DFT code, r²SCAN single point with band energies (20 atoms, 4×4×4 k-mesh, bands at 4 k-points): 13 s on 4 vCPUs (Intel Xeon).", "Our DFT code, r²SCAN DFPT Γ-point phonons, permittivity and Born charges with their ground state (20 atoms, 4×4×4 k-mesh, further k-points of its own for the field's response): 60 s on 16 vCPUs (Intel Xeon).", "pydefect, finite-size charge corrections, 38 runs: 1 to 4 s each on 4 vCPUs, summing to 83 s.", "Its runs, timed or not, include those on the perfect crystal, and any on an element, but not those behind its hull of competing phases."]}}